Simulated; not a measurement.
{"formula": "Ta2TeSe2", "space_group": "C2/m", "property": "one free layer's structure and bands, and the energy to peel it off the crystal", "method": {"name": "r²SCAN+rVV10", "program": "dft", "known_error": "In our tests its exfoliation energies lay within the wide scatter of measurements for three crystals and 35% under the one measurement for a fourth, and of gapless layers only graphene has been compared, whose work function it put 0.3 eV too low."}, "notes": ["The layer's values leave out spin–orbit coupling.", "The shortest contact between the crystal's layers is Te–Se.", "The layer was relaxed with about 14 Å of vacuum between its images, keeping its symmetry, and wasn't tested for distortions or unstable vibrations. Its cell is converged to about 0.3% by its stress, with any steps made between relaxations in fixed cells.", "The space group and the ground state are the bulk crystal's, as are the sizes of the errors in the later notes, though their warnings about the method hold for the layer too."], "structure": {"free_layer": {"layer_group_in_its_standard_setting": "c2/m11", "cell": {"a": 3.313, "b": 10.226, "gamma": 99.32}, "columns": ["element", "x", "y", "height_Å"], "atoms": [["Ta", 0.3057, 0.6113, -0.471], ["Ta", 0.929, 0.858, -0.128], ["Ta", 0.071, 0.142, 0.128], ["Ta", 0.6943, 0.3887, 0.471], ["Te", 0.1751, 0.3502, -1.756], ["Te", 0.8249, 0.6498, 1.756], ["Se", 0.8527, 0.7054, -2.208], ["Se", 0.5069, 0.0139, -1.574], ["Se", 0.4931, 0.9861, 1.574], ["Se", 0.1473, 0.2947, 2.208]], "relaxed_in": "r²SCAN+rVV10"}, "bulk_crystal": {"cell": {"a": 13.998, "b": 3.323, "c": 11.705, "beta": 120.78}, "sites": [["Ta", "4i", 0.0794, 0, 0.1386], ["Ta", "4i", 0.2678, 0, 0.6147], ["Te", "4i", 0.0626, 0, 0.3667], ["Se", "4i", 0.2958, 0, 0.2706], ["Se", "4i", 0.4015, 0, 0.0307]], "relaxed_in": "r²SCAN+rVV10", "starting_structure": "a calculated one from the Open Quantum Materials Database"}}, "values": {"exfoliation_energy_meV_per_Å2": 22.9, "exfoliation_energy_meV_per_atom": 77, "layer_band_gap_eV": 0.0, "layer_states_at_fermi_level_per_eV_per_atom": 0.39, "layer_work_function_eV": 5.06, "layer_magnetic_order": "none", "layer_thickness_between_outermost_nuclei_Å": 4.42, "layer_strain_when_freed_percent": {"least": -0.3, "greatest": -0.2}, "layer_spacing_in_the_crystal_Å": 6.96, "shortest_contact_between_layers_Å": 3.7}, "ground_state": {"method": "r²SCAN+rVV10", "program": "dft", "energy_above_hull_meV_per_atom": 41, "magnetic_order": "none"}, "run_times": {"this_property": ["r²SCAN+rVV10 single point, 14 runs (10 atoms): from 13 s (102 k-points, cell with vacuum) to 1.8 min (1,020 k-points) on 16 vCPUs, summing to 12 min.", "r²SCAN+rVV10 relaxation in a fixed cell, 4 runs (10 atoms, 102 k-points, cell with vacuum): from 15 s to 32 s (both of those: 4 steps) on 16 vCPUs (AMD EPYC), summing to 93 s.", "r²SCAN+rVV10 single point with band energies (10 atoms, 102 k-points, bands at 114 k-points, cell with vacuum): 51 s on 16 vCPUs (Intel Xeon).", "Together these used 3.8 vCPU-hours."]}}